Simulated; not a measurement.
{"series": "Defects on Zr's site in monoclinic ZrO2, at a charge of −2, as scatterers of heat", "what_changes": "the guest", "about": "These values are gathered from the members' own records, and the series may have further members that aren't given here. A pair of members is compared in the methods that have both. The methods disagree on it if two put it in opposite orders, each by more than any stated margin, and it's otherwise too close to tell if one is within that margin. Signs are counted likewise. A percentage is null where the mean size is within the margin. Agreement between methods doesn't show that they're right.", "quantities": [{"quantity": "the thermal resistivity that 1e20 defects per cm³ add at 300 K, in m K/kW", "methods_and_checks": ["Each value is from VASP's force constants in that method, our T-matrix for one defect, and phono3py's Boltzmann equation, with our own sum over the three lowest branches. HSE06 and PBEsol take part of their force constants from r²SCAN, so the three aren't independent. Scattering by free carriers is left out, and for dopants that give them the measured added resistivity is typically four times r²SCAN's. For other impurities r²SCAN's is typically off by a factor of 1.6, either way. Both missed our pass mark of 1.5. Defects nearly always lower the conductivity, so the tally of signs says little here."], "members": [{"member": "Mg", "r²SCAN": 13.5, "HSE06": 12.7, "PBEsol": 13.3}, {"member": "Zn", "r²SCAN": 23.1, "HSE06": 22.0, "PBEsol": 24.6}], "agreement": {"all methods": {"on_each_member's_sign": {"agree": 2, "disagree": 0}, "on_each_pair's_order": {"agree": 1, "disagree": 0}}, "HSE06 against r²SCAN": {"on_each_member's_sign": {"agree": 2, "disagree": 0}, "on_each_pair's_order": {"agree": 1, "disagree": 0}, "mean_difference": -0.95, "mean_absolute_difference_as_percent_of_the_mean_size": 5.2, "mean_absolute_difference_in_changes_between_members_as_percent_of_their_mean_size": 3.1}, "PBEsol against r²SCAN": {"on_each_member's_sign": {"agree": 2, "disagree": 0}, "on_each_pair's_order": {"agree": 1, "disagree": 0}, "mean_difference": 0.65, "mean_absolute_difference_as_percent_of_the_mean_size": 4.6, "mean_absolute_difference_in_changes_between_members_as_percent_of_their_mean_size": 17.7}}}, {"quantity": "the fall in the conductivity, as a mean over directions, at 300 K with 1e20 defects per cm³, in per cent", "methods_and_checks": ["Each value is from VASP's force constants in that method, our T-matrix for one defect, and phono3py's Boltzmann equation, with our own sum over the three lowest branches. HSE06 and PBEsol take part of their force constants from r²SCAN, so the three aren't independent. Scattering by free carriers is left out, and for dopants that give them the measured added resistivity is typically four times r²SCAN's. For other impurities r²SCAN's is typically off by a factor of 1.6, either way. Both missed our pass mark of 1.5. Defects nearly always lower the conductivity, so the tally of signs says little here."], "members": [{"member": "Mg", "r²SCAN": 12.8, "HSE06": 11.9, "PBEsol": 12.6}, {"member": "Zn", "r²SCAN": 20.1, "HSE06": 19.0, "PBEsol": 21.0}], "agreement": {"margin": 1.0, "all methods": {"on_each_member's_sign": {"agree": 2, "disagree": 0}, "on_each_pair's_order": {"agree": 1, "disagree": 0}}, "HSE06 against r²SCAN": {"on_each_member's_sign": {"agree": 2, "disagree": 0}, "on_each_pair's_order": {"agree": 1, "disagree": 0}, "mean_difference": -1.0, "mean_absolute_difference_as_percent_of_the_mean_size": 6.1, "mean_absolute_difference_in_changes_between_members_as_percent_of_their_mean_size": 2.7}, "PBEsol against r²SCAN": {"on_each_member's_sign": {"agree": 2, "disagree": 0}, "on_each_pair's_order": {"agree": 1, "disagree": 0}, "mean_difference": 0.35, "mean_absolute_difference_as_percent_of_the_mean_size": 3.3, "mean_absolute_difference_in_changes_between_members_as_percent_of_their_mean_size": 15.1}}}, {"quantity": "the guest's mean stiffness against being moved alone, as a change in per cent from that of the atom that it replaces", "methods_and_checks": ["Each value is from VASP's force constants in that method, our T-matrix for one defect, and phono3py's Boltzmann equation, with our own sum over the three lowest branches. HSE06 and PBEsol take part of their force constants from r²SCAN, so the three aren't independent. Scattering by free carriers is left out, and for dopants that give them the measured added resistivity is typically four times r²SCAN's. For other impurities r²SCAN's is typically off by a factor of 1.6, either way. Both missed our pass mark of 1.5."], "members": [{"member": "Mg", "r²SCAN": -67.0, "HSE06": -68.0, "PBEsol": -67.0}, {"member": "Zn", "r²SCAN": -70.0, "HSE06": -70.0, "PBEsol": -71.0}], "agreement": {"margin": 2.0, "all methods": {"on_each_member's_sign": {"agree": 2, "disagree": 0}, "on_each_pair's_order": {"agree": 0, "disagree": 0, "too_close_to_tell": 1}}, "HSE06 against r²SCAN": {"on_each_member's_sign": {"agree": 2, "disagree": 0}, "on_each_pair's_order": {"agree": 0, "disagree": 0, "too_close_to_tell": 1}, "mean_difference": -0.5, "mean_absolute_difference_as_percent_of_the_mean_size": 0.7, "mean_absolute_difference_in_changes_between_members_as_percent_of_their_mean_size": 33.3}, "PBEsol against r²SCAN": {"on_each_member's_sign": {"agree": 2, "disagree": 0}, "on_each_pair's_order": {"agree": 1, "disagree": 0}, "mean_difference": -0.5, "mean_absolute_difference_as_percent_of_the_mean_size": 0.7, "mean_absolute_difference_in_changes_between_members_as_percent_of_their_mean_size": 33.3}}}]}